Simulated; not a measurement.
{"step": "SiHCH3* → SiCH3* + H*", "face": "TiSi(210)", "about": "Part of a network of reactions for the thermal atomic layer deposition of TiSi on itself. The slab was cut from the crystal at rev-vdW-DF2's lattice (a = 6.520, b = 3.632, c = 4.994 Å), and is 8.2 Å thick, with its lowest 56% of atoms held and Si outermost. In rev-vdW-DF2 it had the lowest surface energy of 38 endings of 9 low-index faces that aren't polar, each in its smallest cell, at chemical potentials midway between those of the film's equilibria with its two neighbouring solids. In rev-vdW-DF2's tests of this slab with Cl, CO and an adatom, a finer k-mesh than the energies' moved an energy of adsorption by up to 0.005 eV (0.3%), a wider cell (where the site was the same) by 0.006 eV (0.4%), and more held layers by 0.03 eV (1.6%), where the percentages are of those energies' mean size.", "method": "Plane-wave PAW DFT in our DFT code. rev-vdW-DF2 made the structures and vibrations, from starts that learned potentials proposed, and r²SCAN+rVV10, optB88-vdW and RPBE are single points on those structures. optB88-vdW is close kin to rev-vdW-DF2, so their agreement shows little, and RPBE has no dispersion, so it binds large fragments too weakly. A star marks what is adsorbed. Each fragment is alone in its cell on a clean face, where a film that grows is crowded and rough. Energies are electronic, with no zero-point energy unless they say so. The slab is Ti32Si32, with its lowest 36 atoms held, in a cell of 0.97 nm² by 25 Å, with a dipole correction. Its k-mesh is 2×2 shifted for structures and 3×3 shifted for energies, which are extrapolated from a Gaussian smearing of 0.2 eV. Each energy had a search for lower electronic states. rev-vdW-DF2's also tested for a magnet, and the other methods have spin only where it found one. Wavenumbers are with the slab held still, so by the reduced mass the stretch of a bond to one of its atoms is too low, by up to about half where that atom is much the lighter. Reactants and products are each at their lowest found, and apart, from runs that aren't among those timed here. Atoms count as bonded within 1.22 times the sum of their covalent radii plus 0.1 Å, and hollows of different stacking aren't told apart.", "search": "The learned potential PET-MAD began 18 scans and 40 guesses with the bonds half made, and refined the lowest, which it also tried at 24 other places. Another learned potential climbed from 32 copies of the lowest tops. DFT tried 3 of the lowest paths, and a lower one may exist. Moves between sites and conformers are taken to be faster than the step. One calculator jumped between all these structures, which is the likely cause of any warning on its trajectory's energy.", "known_errors": ["Against 15 barriers of small molecules on Ru, Rh, Ir and NiAl, derived from measurements (three are those of functionals that match molecular beams, one of them RPBE), the mean absolute error was 0.41 eV (46% of the mean size) in rev-vdW-DF2, 0.50 (55%) in r²SCAN+rVV10, 0.35 (39%) in optB88-vdW and 0.16 (18%) in RPBE. On average rev-vdW-DF2 put the 7 from the gas 0.56 eV (77%) too low, the 5 splittings on the surface 0.29 eV (31%) too low and the 3 recombinations 0.28 eV (22%) too high. In rev-vdW-DF2, 29 differences between them of over 0.2 eV (0.87 on average) were 58% off, and 86% had the right sign. So rev-vdW-DF2 missed our pass mark (0.2 eV and 25%, with differences under 50% off and 85% right in sign). RPBE met it. Trends between faces are barely tested. No measured case had a halogen, a precursor or a large ligand, or was on Mo or a silicide.", "A random 162 steps were searched again on PET-MAD alone, about three times as hard and from another seed. In rev-vdW-DF2 its top was over 0.1 eV lower (about 14% of a typical barrier) in 24, and that much higher in 11. Only 10 of the lower ones were converged saddles that lead to the products, and those were at most 0.5 eV lower.", "As a test of the program alone, VASP made r²SCAN+rVV10 single points on the same structures for 1099 steps of smaller fragments without spin. Its barriers differed from our DFT code's by a mean 0.004 eV (0.6% of their mean size), and by at most 0.03."], "outcome": "The top is a saddle that was converged on DFT's forces, with a negative curvature along its mode. DFT relaxations from its two sides gave the structures before and after it. Those could stop at 0.05 eV/Å, so either may be a shelf and no true minimum.", "top_above_the_reactants_eV": {"rev-vdW-DF2": 0.61, "r²SCAN+rVV10": 0.66, "optB88-vdW": 0.64, "RPBE": 0.64, "range": "0.05 eV, 8% of their mean size (0.05 eV without RPBE)"}, "reaction_energy_eV": {"rev-vdW-DF2": 0.36, "r²SCAN+rVV10": 0.44, "optB88-vdW": 0.4, "RPBE": 0.61, "range": "0.25 eV, 55% of their mean size (0.08 eV without RPBE)", "signs": "agree"}, "rates": {"about": "By transition-state theory, at kT/h over the highest in free energy of the top and the two sides, with no tunnelling, diffusion or count of equivalent paths. Where two fragments meet, a constant is per site, and is to be multiplied by both coverages. The adsorbate's atoms vibrate harmonically on a rigid slab, with imaginary modes and those under 50 cm⁻¹ raised to that, which understates the entropy of what is loosely bound.", "°C": [200, 300, 400], "forward": {"rev-vdW-DF2_zero_point_change_to_the_top_eV": -0.1, "rev-vdW-DF2_prefactor_over_the_top_at_300_°C_per_s": "2.4e+13", "log10_rate_constant_per_s": {"rev-vdW-DF2": [7.9, 8.9, 9.6], "r²SCAN+rVV10": [7.4, 8.5, 9.3], "optB88-vdW": [7.6, 8.7, 9.4], "RPBE": [6.5, 7.6, 8.4], "range": [1.4, 1.3, 1.2], "range_without_RPBE": [0.5, 0.4, 0.3]}}, "backward": {"rev-vdW-DF2_zero_point_change_to_the_top_eV": -0.05, "rev-vdW-DF2_prefactor_over_the_top_at_300_°C_per_s": "7.9e+13", "log10_rate_constant_per_s": {"rev-vdW-DF2": [11.7, 12.1, 12.5], "r²SCAN+rVV10": [12.0, 12.4, 12.7], "optB88-vdW": [11.8, 12.3, 12.6], "RPBE": [13.0, 13.1, 13.1], "range": [1.3, 1.0, 0.6], "range_without_RPBE": [0.3, 0.3, 0.2]}}}, "in_rev-vdW-DF2": {"apart": {"SiHCH3*": "Si to 1 Si and 2 Ti; H to 1 Ti", "SiCH3*": "C to 1 Ti; H to 1 Ti; Si to 2 Si and 2 Ti", "H*": "H to 1 Si and 2 Ti"}, "along_the_path": {"before": {"eV_against_the_top_on_the_structures_mesh": -0.38, "parting_Si5–H6_Å": 1.6, "bonded": "Si to 1 Si and 2 Ti; H to 1 Ti"}, "top": {"eV_against_the_top_on_the_structures_mesh": 0.0, "parting_Si5–H6_Å": 2.11, "bonded": "Si to 2 Si and 2 Ti; H to 2 Ti"}, "after": {"eV_against_the_top_on_the_structures_mesh": -0.03, "parting_Si5–H6_Å": 2.63, "bonded": "Si to 1 Si and 2 Ti; H to 2 Ti"}}, "at_the_top": {"bonds_to_the_slab_Å": {"Si5–Ti(s)": [2.45, 2.55], "Si5–Si(s)": [2.47, 2.9], "H6–Ti(s)": [1.84, 2.15]}, "own_bonds_Å": {"C1–H2": 1.1, "C1–H3": 1.1, "C1–H4": 1.1, "C1–Si5": 1.89}, "bader_charge_e": -0.62, "bader_charges_e": {"C1": -0.7, "H2": 0.03, "H3": 0.03, "H4": 0.03, "Si5": 0.43, "H6": -0.43}, "work_function_eV": {"clean": 4.59, "with_it": 4.24}, "d_band_centre_of_the_bonded_atoms_when_clean_eV": 1.03, "largest_move_of_a_slab_atom_Å": 0.14, "wavenumbers_cm-1": "448i 54 93 100 174 206 265 530 677 725 742 1208 1334 1391 1396 2940 3017 3037", "structure_Å": "C1 0.00 0.00 3.10; H2 0.67 0.86 3.20; H3 -1.01 0.31 3.41; H4 0.34 -0.81 3.77; Si5 -0.09 -0.59 1.31; H6 -0.97 1.20 0.64; Si(s) -2.11 -0.49 -0.77; Ti(s) 0.14 0.84 -0.79; Ti(s) -0.45 -2.37 -0.34; Si(s) 1.91 -1.32 0.06; Ti(s) -2.64 2.10 -0.38"}}, "run_times": ["a search for a fragment's poses with the learned potential PET-MAD (70 atoms): 133 s on 16 vCPUs (Intel Xeon).", "a search for a step's saddles with the learned potential PET-MAD (70 atoms): 557 s on 16 vCPUs (AMD EPYC).", "rev-vdW-DF2 search for a saddle and its ends in our DFT code, with the learned potential PET-MAD choosing the steps (70 atoms): 452 s on 16 vCPUs (AMD EPYC).", "rev-vdW-DF2 relaxation of a slab in our DFT code (64 atoms): 52 s on 16 vCPUs (Intel Xeon).", "rev-vdW-DF2 single point on a slab in our DFT code, with a search for lower electronic states, 3 runs (64 to 70 atoms): 60 to 227 s each on 16 vCPUs (AMD EPYC, Intel Xeon).", "r²SCAN+rVV10 single point on a slab in our DFT code, with a search for lower electronic states, 2 runs (64 to 70 atoms): 96 to 346 s each on 16 vCPUs (AMD EPYC, Intel Xeon).", "optB88-vdW single point on a slab in our DFT code, with a search for lower electronic states, 2 runs (64 to 70 atoms): 28 to 72 s each on 16 vCPUs (AMD EPYC, Intel Xeon).", "RPBE single point on a slab in our DFT code, with a search for lower electronic states, 2 runs (64 to 70 atoms): 22 to 32 s each on 16 vCPUs (AMD EPYC, Intel Xeon).", "searches for saddles and their ends with a learned potential, and not DFT (70 atoms): 19 s on one shared H100.", "rev-vdW-DF2 force constants of an adsorbate by finite differences in our DFT code (70 atoms): 575 s on 16 vCPUs (AMD EPYC)."]}